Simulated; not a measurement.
{"title": "P in place of C, by its depth in H-covered 3C-SiC(001)-2×1", "sort": "surface segregation", "process": "epitaxy on 3C-SiC from the vapour, or its doping, pretreatment or contamination", "equation": "P (deep) + C (shallow) → P (shallow) + C (deep)", "surface": "H-covered 3C-SiC(001)-2×1: rows of dimers, eight to a cell, on the face that ends in Si. Each dangling bond bears H.", "series": [{"series": "surface segregation, as its sublattice changes (dopant: P; crystal: 3C-SiC; face: (001)-2×1; cover: H)", "what_changes": "its sublattice", "here": "C sites"}, {"series": "surface segregation, as the dopant changes (its sublattice: C sites; crystal: 3C-SiC; face: (001)-2×1; cover: H)", "what_changes": "the dopant", "here": "P"}], "method": {"slab": "The slab has 14 atomic layers, and was built at the bulk's r²SCAN+rVV10 lattice constants. Its lowest two layers are held, as is the underside's ending of H. The top's reconstruction and cover were chosen, and weren't tested against others. The dopant was relaxed from the lattice's sites. No other form, such as an interstitial, was searched for. For this record DFT relaxed all but the 64 held atoms of the slab's 272 (Si₁₁₂PC₁₁₁H₄₈), in a periodic cell of 12.31 by 12.31 Å at 90° (1.52 nm²) that is 30 Å high.", "dft": "Plane-wave PAW DFT in our DFT code, with a cutoff of 510 eV (around which the plane waves fade out), a 2×2 mesh of k-points shifted from Γ by 0.5 and 0.5 of a step, Gaussian smearing of 0.02 eV and a dipole correction. Structures were converged on r²SCAN+rVV10's own forces, to 0.03 eV/Å unless a doubt says otherwise, by our optimiser, in which a learned potential only chooses the next point. Each energy is then a single point with a search for lower electronic states, magnetic ones included. The values in HSE06-D3(BJ), rev-vdW-DF2 and RPBE are such single points on r²SCAN+rVV10's structures, and not those methods' own minima or saddles. RPBE has no dispersion term, so can put a state that dispersion binds, as it does a large adsorbed molecule, far too high.", "search": "Each slab was relaxed by DFT from the built lattice, with no search for rebuilt forms, so a lower form may exist."}, "known_errors": ["This sort of step missed our check against measurements. Against 6 measured segregation enthalpies on Si(001) and Ge(001), r²SCAN+rVV10 was off by 0.29 eV on average (53% of their mean size), and too low in 4. On the same structures the error was 0.30 eV (53%) in HSE06-D3(BJ), 0.26 eV (47%) in rev-vdW-DF2, 0.28 eV (51%) in RPBE. Of 9 differences over 0.3 eV between those cases, r²SCAN+rVV10 had the right sign in 8, and was off by 0.39 eV (72%) on average. The references are all one laboratory's, from growth that may not have reached equilibrium, and no compound was checked.", "On our structures, mostly of non-metals, VASP's single points repeated 133 of r²SCAN+rVV10's barriers to 0.008 eV on average (1% of their mean size), and 159 reaction energies to 0.012 eV (1%). A finer k-mesh moved such values by under 0.01 eV on average (under 1%), and by 0.17 eV at most.", "Segregation energies can depend more on the k-mesh than that average, where the dopant gives a carrier. A dopant can also give its carrier to the surface's own states, and its energy then needn't have levelled off by the deep reference's layer.", "Energies are electronic ones, extrapolated to no smearing, with no zero-point, thermal or entropy terms and no spin–orbit coupling. They hold for this slab and coverage, and the slab's size wasn't varied for this case."], "values": [{"quantity": "segregation energy to the second atomic layer", "definition": "The neutral slab's energy with the P atom there, less that with it in the eighth atomic layer, so it's negative where the shallower site is favoured. There is one P atom to 152 Å² of the face, so neither state is the dilute bulk's. Where a layer has several such sites, the lowest counts.", "eV": {"r²SCAN+rVV10": -0.76, "HSE06-D3(BJ)": -0.67, "rev-vdW-DF2": -0.68, "RPBE": -0.64}, "agreement": "The slab's 3 methods with dispersion agree on the sign, and span 0.09 eV, or 12% of r²SCAN+rVV10's value. RPBE, without dispersion, has the same sign as r²SCAN+rVV10."}, {"quantity": "segregation energy to the fourth atomic layer (between the dimer rows)", "definition": "As for the value before, at this site.", "eV": {"r²SCAN+rVV10": -0.22, "HSE06-D3(BJ)": -0.24, "rev-vdW-DF2": -0.18, "RPBE": -0.13}, "agreement": "The slab's 3 methods with dispersion agree on the sign, and span 0.06 eV, or 27% of r²SCAN+rVV10's value. RPBE, without dispersion, has the same sign as r²SCAN+rVV10."}, {"quantity": "segregation energy to the fourth atomic layer (under a dimer row)", "definition": "As for the value before, at this site.", "eV": {"r²SCAN+rVV10": 0.26, "HSE06-D3(BJ)": 0.24, "rev-vdW-DF2": 0.27, "RPBE": 0.28}, "agreement": "The slab's 3 methods with dispersion agree on the sign, and span 0.03 eV, or 12% of r²SCAN+rVV10's value. RPBE, without dispersion, has the same sign as r²SCAN+rVV10."}, {"quantity": "segregation energy to the sixth atomic layer", "definition": "As for the value before, at this site.", "eV": {"r²SCAN+rVV10": -0.01, "HSE06-D3(BJ)": 0.0, "rev-vdW-DF2": -0.01, "RPBE": -0.03}, "agreement": "The slab's 3 methods with dispersion span 0.01 eV."}], "notes": ["HSE06-D3(BJ)'s values are less sure, since the program warned of the state “P in the second atomic layer”, the state “P in the fourth atomic layer (between the dimer rows)”, the state “P in the fourth atomic layer (under a dimer row)”, the state “P in the sixth atomic layer” and the state “P in the eighth atomic layer” (gap may close)."], "states": {"about": "All of these are r²SCAN+rVV10's, unless a key names another method. An atom's number is its place in the cell, and a bonded neighbour is any atom within about 1.3 times the sum of the covalent radii, which at a saddle can be a mere contact. Bader's charges are left out where their basins were doubtful, and on a slab with covalent bonds between like atoms, where their signs can mislead. Löwdin's are on another scale, and are too positive by the electrons that their orbitals miss, as their mean shows. Atoms' moments are Hirshfeld's. A slab's gap and edges are those of the whole thin slab at its k-points, surface states and underside included, so they aren't the material's own. Those points omit Γ, so they can overstate even the slab's gap, and serve only to compare states. The dipole is the whole cell's, and is positive where its positive end is on top.", "each": [{"state": "P in the second atomic layer", "formula": "Si₁₁₂PC₁₁₁H₄₈", "forms_relaxed_by_dft": 1, "bonded_neighbours_Å": {"P23": "Si11 2.19, Si7 2.19, Si38 2.21, Si39 2.27"}, "loewdin_charges_e": {"P23": -0.08, "mean of all atoms": 0.04}, "moments_muB": {"cell": 1.0}, "gap_eV": {"r²SCAN+rVV10": 0.08, "HSE06-D3(BJ)": 0.18}, "band_edges_from_the_vacuum_eV": {"HSE06-D3(BJ)": {"highest_filled": -2.91, "lowest_empty": -2.73}}, "dipole_e_Å": -0.48, "positions_Å": "Si7 6.62 2.76 21.09; Si11 6.62 6.48 21.09; P23 6.07 4.62 20.07; Si38 4.41 4.62 18.61; Si39 7.80 4.62 18.60"}, {"state": "P in the fourth atomic layer (between the dimer rows)", "formula": "Si₁₁₂PC₁₁₁H₄₈", "forms_relaxed_by_dft": 1, "bonded_neighbours_Å": {"P58": "Si74 2.16, Si75 2.16, Si42 2.16, Si38 2.16"}, "loewdin_charges_e": {"P58": -0.12, "mean of all atoms": 0.04}, "moments_muB": {"cell": 1.0}, "gap_eV": {"r²SCAN+rVV10": 0.08, "HSE06-D3(BJ)": 0.18}, "band_edges_from_the_vacuum_eV": {"HSE06-D3(BJ)": {"highest_filled": -3.12, "lowest_empty": -2.94}}, "dipole_e_Å": -0.67, "positions_Å": "Si38 4.62 4.40 18.92; Si42 4.62 7.91 18.92; P58 4.62 6.16 17.65; Si74 2.89 6.16 16.35; Si75 6.35 6.16 16.35"}, {"state": "P in the fourth atomic layer (under a dimer row)", "formula": "Si₁₁₂PC₁₁₁H₄₈", "forms_relaxed_by_dft": 1, "bonded_neighbours_Å": {"P59": "Si43 2.15, Si39 2.15, Si76 2.15, Si75 2.15"}, "loewdin_charges_e": {"P59": -0.11, "mean of all atoms": 0.04}, "moments_muB": {"cell": 1.0}, "gap_eV": {"r²SCAN+rVV10": 0.08, "HSE06-D3(BJ)": 0.18}, "band_edges_from_the_vacuum_eV": {"HSE06-D3(BJ)": {"highest_filled": -3.15, "lowest_empty": -2.97}}, "dipole_e_Å": -0.7, "positions_Å": "Si39 7.69 4.40 18.81; Si43 7.69 7.91 18.81; P59 7.69 6.16 17.58; Si75 5.93 6.16 16.36; Si76 9.46 6.16 16.36"}, {"state": "P in the sixth atomic layer", "formula": "Si₁₁₂PC₁₁₁H₄₈", "forms_relaxed_by_dft": 1, "bonded_neighbours_Å": {"P87": "Si102 2.15, Si71 2.15, Si75 2.15, Si103 2.16"}, "loewdin_charges_e": {"P87": -0.11, "mean of all atoms": 0.04}, "moments_muB": {"cell": 1.0}, "gap_eV": {"r²SCAN+rVV10": 0.1, "HSE06-D3(BJ)": 0.2}, "band_edges_from_the_vacuum_eV": {"HSE06-D3(BJ)": {"highest_filled": -3.3, "lowest_empty": -3.1}}, "dipole_e_Å": -0.79, "positions_Å": "Si71 6.14 2.86 16.67; Si75 6.14 6.37 16.67; P87 6.15 4.62 15.43; Si102 4.40 4.62 14.17; Si103 7.91 4.62 14.19"}, {"state": "P in the eighth atomic layer", "formula": "Si₁₁₂PC₁₁₁H₄₈", "forms_relaxed_by_dft": 2, "bonded_neighbours_Å": {"P123": "Si139 2.15, Si140 2.15, Si103 2.15, Si107 2.15"}, "loewdin_charges_e": {"P123": -0.11, "mean of all atoms": 0.04}, "moments_muB": {"cell": 1.0}, "gap_eV": {"r²SCAN+rVV10": 0.09, "HSE06-D3(BJ)": 0.19}, "band_edges_from_the_vacuum_eV": {"HSE06-D3(BJ)": {"highest_filled": -3.36, "lowest_empty": -3.17}}, "dipole_e_Å": -0.93, "positions_Å": "Si103 7.69 4.40 14.51; Si107 7.69 7.91 14.51; P123 7.69 6.16 13.26; Si139 5.94 6.16 12.01; Si140 9.44 6.16 12.01"}]}, "run_times": ["r²SCAN+rVV10 relaxation in our DFT code, with the learned potential PET-MAD choosing the steps, 6 runs (272 atoms): 1,127 to 2,026 s each on 16 vCPUs (AMD EPYC 9755).", "r²SCAN+rVV10 single point in our DFT code, with a search for lower electronic states, 6 runs (272 atoms): 608 to 755 s each on 16 vCPUs (AMD EPYC 9755).", "rev-vdW-DF2 single point in our DFT code, with a search for lower electronic states, 5 runs (272 atoms): 483 to 673 s each on 16 vCPUs (AMD EPYC 9755).", "RPBE single point in our DFT code, with a search for lower electronic states, 5 runs (272 atoms): 356 to 493 s each on 16 vCPUs (AMD EPYC 9755).", "HSE06-D3(BJ) single point in our DFT code, with a search for lower electronic states, 5 runs (272 atoms): 33 to 34 s each on one H100."]}